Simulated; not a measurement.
{"formula": "Ca2AlTiO5", "space_group": "Cc", "property": "a calculation that gave no result", "of": {"calculation": "magnetocrystalline anisotropy", "settings": {"functional": "r2SCAN", "self-consistent": false}}, "method": {"name": "magnetocrystalline anisotropy, for the crystal as relaxed in r²SCAN+U (U = 1.4 eV on Ti)", "program": "dft"}, "notes": ["The remaining notes are on the crystal's structure and ground state.", "r²SCAN+U can choose the wrong magnetic order, or give one to a crystal that really has none.", "A U can give moments to a compound with one d electron that really has none, as it does the metal SrVO₃, and VO₂, whose ions really pair.", "With a U, an order of the d orbitals can distort a crystal far more than it really does."], "caution": "The crystal's structure or ground state is in some doubt; see the notes after the results.", "structure": {"cell": {"a": 15.404, "b": 5.653, "c": 5.456, "beta": 110.07}, "sites": [["Ca", "4a", 0, 0.2209, 0], ["Ca", "4a", 0.2263, 0.2754, 0.1593], ["Al", "4a", 0.3606, 0.1781, 0.7855], ["Ti", "4a", 0.1122, 0.2511, 0.5827], ["O", "4a", 0.0934, 0.4577, 0.8444], ["O", "4a", 0.1308, 0.0429, 0.3212], ["O", "4a", 0.2598, 0.332, 0.7597], ["O", "4a", 0.359, 0.0871, 0.4656], ["O", "4a", 0.4654, 0.3267, 0.9189]], "relaxed_in": "r²SCAN+U (U = 1.4 eV on Ti)", "starting_structure": "a calculated one from the Materials Project"}, "ground_state": {"method": "r²SCAN+U", "program": "dft", "energy_above_hull_meV_per_atom": 13, "magnetic_order": "ferromagnetic", "kind_of_order_is_decided_in_this_method": false}, "notes_on_the_results": {"notes": ["The anisotropy is not settled, since second variation couldn't be solved, and self-consistent runs alone aren't made for an order of so low a symmetry. The finest k-mesh has 64 points, with a smearing of 0.05 eV.", "The remaining notes are on the crystal's structure and ground state.", "The crystal's relaxation began in space group Ima2 with 18 atoms in the primitive cell, and didn't keep that symmetry.", "The magnetic order is undecided, since the lowest states are too close to rank with confidence."]}, "run_times": {"this_calculation": ["r²SCAN single point with force-theorem magnetic anisotropy, stopped by an error (18 atoms, 48 k-points, spin-polarised): 30 s on 16 vCPUs (AMD EPYC).", "r²SCAN single point, 2 runs (18 atoms, spin-polarised): 52 s (48 k-points) and 54 s (64 k-points) on 4 vCPUs (AMD EPYC).", "pymatgen, Ewald sums of magnetic dipoles: 1 s on 4 vCPUs (AMD EPYC).", "Together these used 15 vCPU-minutes."]}}